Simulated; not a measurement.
{"material": "Zr₃Au on 6H-SiC(0001)", "family": "contacts to silicon carbide", "design": {"semiconductor": "6H-SiC", "face": "(0001)", "contact": "Zr3Au"}, "name": "Zr₃Au on 6H-SiC(0001)", "semiconductor": "6H-SiC", "semiconductor_face": "(0001)", "contact": "Zr3Au", "contact_structure": "relaxed from COD 1510331", "contact_space_group": "Pm-3n", "spin": "none, so any magnetic order is left out", "terminating_element": null, "segregated_element": null, "method": "Periodic cells of alternating semiconductor and contact, each with two interfaces and its own orientation of the contact, which takes the strain. The learned potential PET-MAD chose each cell's endings and arrangement. Our DFT code then relaxed all but the semiconductor's middle in r²SCAN (PAW, 480 eV). A barrier joins r²SCAN's Fermi level to the bulk's HSE06 band edges through the electrostatic potential in that middle, with spin–orbit coupling in the valence edge. It is the named face's, and the interface energy is the mean of that face's and the opposite one's. The interface energy is against the bulk semiconductor and the strained contact, whose strain energy is the learned potential's, at the chemical potentials given, which are in the middle of any range that is left free, and against the pure element for any added atoms. That with no reservoir has each cell at the potentials that favour it least, of those that the two crystals allow. A relaxation has settled once its forces are under 0.12 eV/Å and the next step promises under 0.03 eV, or once they are under 0.35 eV/Å and two steps have gained under 0.03 eV.", "check_against_measurements": {"summary": "This method failed its comparison with measurements on such contacts. Against 8 published barriers of cleanly laid or reacted contacts on bare 6H-SiC, it was 0.39 eV off (root mean square), and 0.18 eV too high on average. Seven more, on oxygen-covered 3C-SiC, were 0.71 eV too low. Over all 15, the difference between two contacts was 0.51 eV off, which is worse than the 0.41 eV of predicting none, and had the right sign in only 12 of 23 pairs that differ by 0.2 eV or more. Most compounds, and interface energies, are unchecked. The calculated gaps are 0.11 to 0.14 eV under the measured ones in Hara's thesis (Kyoto University). So these values are this method's, and aren't known to be a real contact's.", "properties": {}}, "notes": ["on this polar face the barrier is rough, as the potential's slope in the semiconductor's middle is followed in a straight line to the face", "every interface is clean and at 0 K; the search lets the outer 3 to 4 Å of each crystal mix, which for a reactive metal can take up most or all of the contact, as that may be only 11 Å thick", "the search is short and can miss the lowest arrangement, and the barriers have no image lowering or band bending", "the k-mesh is shifted to leave out the zone's centre, so states at a band's very edge aren't sampled; a negative barrier means that the Fermi level lies in the band, and its size is rough", "VASP supplied the band edges' small steps from the k-mesh to the true extrema, and the spin–orbit shift", "the search could add or remove outer atoms, so the element that meets the contact needn't be the one that usually ends this face"], "electron_barrier_eV": 0.86, "hole_barrier_eV": 2.05, "hse06_band_gap_eV": 2.91, "interface_energy_J_per_m2": 1.06, "interface_energy_with_no_reservoir_J_per_m2": 1.13, "values_are": "means over the cells", "cells_without_a_result": 0, "barrier_standard_error_eV": 0.19, "barrier_standard_error_is": "from the 0.27 eV by which such a contact's cells usually scatter", "chemical_potentials_against_the_elements_eV": {"Si": -0.36, "C": -0.36, "Zr": -0.26, "Au": -0.77}, "cells": [{"contact_face": "(210)", "contact_strains_percent": [-0.1, -3.3], "area_angstrom2": 65.6, "formula": "C72Au10Si72Zr31", "electron_barrier_eV": 0.95, "hole_barrier_eV": 1.96, "interface_energy_J_per_m2": 1.01, "rough_electron_barrier_at_the_opposite_face_eV": 0.87, "k_mesh": [6, 2, 1], "largest_force_eV_per_angstrom": 0.093, "relaxation_settled": true, "thickest_mixed_layer_angstrom": 0.0, "contact_atoms": 41, "contact_atoms_over_3.6_angstrom_from_the_semiconductors": 25, "structure_from_the_learned_potential": {"lattice_angstrom": [[0.0, 5.329, 0.0], [-12.307, 0.0, 0.0], [2.852, -1.937, 35.508]], "species": ["Zr", "Zr", "Au", "Zr", "Zr", "Zr", "Au", "Au", "Zr", "Zr", "Zr", "Zr", "Zr", "Zr", "Zr", "C", "C", "C", "C", "C", "C", "C", "C", "Si", "Si", "Si", "Si", "Si", "Si", "Si", "Si", "C", "C", "C", "C", "C", "C", "C", "C", "Si", "Si", "Si", "Si", "Si", "Si", "Si", "Si", "C", "C", "C", "C", "C", "C", "C", "C", "Si", "Si", "Si", "Si", "Si", "Si", "Si", "Si", "C", "C", "C", "C", "C", "C", "C", "C", "Si", "Si", "Si", "Si", "Si", "Si", "Si", "Si", "C", "C", "C", "C", "C", "C", "C", "C", "Si", "Si", "Si", "Si", "Si", "Si", "Si", "Si", "C", "C", "C", "C", "C", "C", "C", "C", "Si", "Si", "Si", "Si", "Si", "Si", "Si", "Si", "C", "C", "C", "C", "C", "C", "C", "C", "Si", "Si", "Si", "Si", "Si", "Si", "Si", "Si", "C", "C", "C", "C", "C", "C", "C", "C", "Si", "Si", "Si", "Si", "Si", "Si", "Si", "Si", "C", "C", "C", "C", "C", "C", "C", "C", "Si", "Si", "Si", "Si", "Si", "Si", "Si", "Si", "Au", "Zr", "Zr", "Zr", "Zr", "Zr", "Zr", "Au", "Au", "Zr", "Zr", "Zr", "Zr", "Au", "Zr", "Zr", "Au", "Zr", "Zr", "Zr", "Zr", "Au", "Zr", "Zr", "Au", "Zr"], "cartesian_positions_angstrom": [[-6.436, 0.738, -15.167], [-6.559, 3.41, -15.071], [-0.178, 1.899, -14.925], [-9.488, 1.911, -14.947], [-3.319, 1.877, -14.904], [-10.962, 4.545, -14.626], [-4.088, 4.463, -14.262], [-7.694, 2.416, -12.796], [-1.514, 2.795, -12.328], [-9.094, 5.158, -12.262], [-10.73, 2.611, -12.187], [-0.025, 0.116, -12.181], [-4.743, 2.603, -12.129], [-6.193, 5.183, -12.076], [-3.096, 0.056, -12.003], [-10.746, 0.883, -10.437], [-12.302, 3.573, -10.441], [-3.086, 3.567, -10.401], [-1.531, 0.925, -10.408], [-9.267, 3.55, -10.39], [-7.698, 0.808, -10.378], [-4.635, 0.889, -10.36], [-6.13, 3.542, -10.336], [-9.2, 1.765, -9.787], [-12.296, 1.801, -9.78], [-1.525, 4.441, -9.762], [-6.196, 1.762, -9.744], [-10.762, 4.454, -9.748], [-3.076, 1.814, -9.747], [-7.713, 4.37, -9.732], [-4.625, 4.44, -9.696], [-9.233, 1.772, -7.888], [-12.301, 1.786, -7.891], [-1.536, 4.45, -7.881], [-3.075, 1.78, -7.869], [-10.779, 4.449, -7.866], [-6.16, 1.765, -7.86], [-7.697, 4.422, -7.851], [-4.606, 4.442, -7.834], [-10.764, 2.667, -7.243], [-9.232, 5.329, -7.235], [-12.306, 0.01, -7.237], [-1.533, 2.67, -7.239], [-6.162, 5.321, -7.221], [-3.072, 0.005, -7.224], [-7.699, 2.651, -7.223], [-4.621, 2.658, -7.223], [-9.232, 0.0, -5.347], [-10.769, 2.665, -5.352], [-6.157, 5.325, -5.339], [-7.695, 2.658, -5.339], [-3.073, 5.331, -5.343], [-4.617, 2.661, -5.341], [-0.003, 0.004, -5.351], [-1.537, 2.667, -5.353], [-10.769, 4.442, -4.72], [0.002, 1.779, -4.719], [-7.695, 4.438, -4.716], [-9.233, 1.775, -4.715], [-4.616, 4.44, -4.715], [-6.156, 1.773, -4.712], [-1.537, 4.442, -4.716], [-3.076, 1.778, -4.715], [-10.768, 4.441, -2.831], [0.0, 1.776, -2.831], [-7.692, 4.441, -2.831], [-9.23, 1.776, -2.831], [-4.615, 4.441, -2.831], [-6.153, 1.776, -2.831], [-1.538, 4.441, -2.831], [-3.077, 1.776, -2.831], [0.0, 3.553, -2.204], [-1.538, 0.888, -2.204], [-9.23, 3.553, -2.204], [-10.768, 0.888, -2.204], [-6.153, 3.553, -2.204], [-7.692, 0.888, -2.204], [-3.077, 3.553, -2.204], [-4.615, 0.888, -2.204], [0.0, 3.553, -0.317], [-1.538, 0.888, -0.317], [-9.23, 3.553, -0.317], [-10.768, 0.888, -0.317], [-6.153, 3.553, -0.317], [-7.692, 0.888, -0.317], [-3.077, 3.553, -0.317], [-4.615, 0.888, -0.317], [-9.23, 0.0, 0.314], [-10.768, 2.664, 0.314], [-6.153, 5.329, 0.314], [-7.692, 2.664, 0.314], [-3.077, 5.329, 0.314], [-4.615, 2.664, 0.314], [0.0, 0.0, 0.314], [-1.538, 2.664, 0.314], [-9.23, 0.0, 2.206], [-10.768, 2.664, 2.206], [-6.153, 5.329, 2.206], [-7.692, 2.664, 2.206], [-3.077, 5.329, 2.206], [-4.615, 2.664, 2.206], [0.0, 0.0, 2.206], [-1.538, 2.664, 2.206], [0.0, 3.553, 2.831], [-1.538, 0.888, 2.831], [-9.23, 3.553, 2.831], [-10.768, 0.888, 2.831], [-6.153, 3.553, 2.831], [-7.692, 0.888, 2.831], [-3.077, 3.553, 2.831], [-4.615, 0.888, 2.831], [-0.001, 3.556, 4.725], [-1.54, 0.889, 4.73], [-9.23, 3.552, 4.721], [-10.773, 0.888, 4.719], [-6.152, 3.556, 4.726], [-7.691, 0.892, 4.719], [-3.076, 3.551, 4.728], [-4.61, 0.888, 4.727], [-10.765, 4.442, 5.343], [-0.002, 1.781, 5.346], [-7.696, 4.447, 5.338], [-9.236, 1.77, 5.337], [-4.612, 4.44, 5.349], [-6.147, 1.777, 5.337], [-1.54, 4.44, 5.352], [-3.075, 1.778, 5.358], [-6.146, 1.776, 7.23], [-9.24, 1.764, 7.228], [-7.701, 4.45, 7.231], [-12.305, 1.784, 7.24], [-10.76, 4.441, 7.238], [-1.539, 4.441, 7.252], [-4.612, 4.439, 7.255], [-3.073, 1.781, 7.272], [-7.702, 2.663, 7.804], [-6.159, 5.328, 7.843], [-12.296, 5.333, 7.85], [-10.765, 2.669, 7.856], [-3.074, 5.329, 7.882], [-4.62, 2.667, 7.885], [-9.238, 5.328, 7.886], [-1.522, 2.667, 7.893], [-7.716, 2.66, 9.658], [-12.282, 5.333, 9.725], [-6.17, 5.325, 9.751], [-10.759, 2.67, 9.757], [-3.084, 5.334, 9.799], [-4.639, 2.674, 9.814], [-1.507, 2.666, 9.808], [-9.238, 5.324, 9.832], [-6.214, 1.76, 10.334], [-7.678, 4.409, 10.358], [-3.068, 1.786, 10.38], [-1.501, 4.477, 10.376], [-9.239, 1.803, 10.387], [-4.641, 4.477, 10.41], [-12.244, 1.746, 10.418], [-10.803, 4.42, 10.456], [-7.648, 2.655, 12.394], [-4.705, 2.642, 12.438], [-1.457, 2.708, 12.43], [-2.984, 5.319, 12.547], [-9.178, 5.322, 12.557], [-6.225, 0.005, 12.744], [-10.842, 2.65, 12.866], [-12.195, 5.327, 13.082], [-3.259, 2.698, 14.63], [-8.614, 2.674, 14.894], [-0.89, 4.027, 15.429], [-0.892, 1.335, 15.402], [-4.135, 0.03, 15.338], [-7.294, 0.007, 15.493], [-10.241, 0.013, 15.368], [-5.998, 2.678, 15.939], [-10.876, 2.67, 16.746], [-3.517, 2.681, 17.361], [-8.488, 4.001, 17.984], [-8.482, 1.324, 17.988], [-11.486, 0.003, 18.021], [-2.269, 0.032, 17.919], [-5.422, 0.023, 17.883], [-1.0, 2.678, 18.49], [-5.966, 2.692, 19.013], [-10.878, 2.671, 20.04]]}, "structure_relaxed_in_r2scan": {"lattice_angstrom": [[0.0, 5.329, 0.0], [-12.307, 0.0, 0.0], [2.78, -1.932, 35.512]], "species": ["Zr", "Zr", "Au", "Zr", "Zr", "Zr", "Au", "Au", "Zr", "Zr", "Zr", "Zr", "Zr", "Zr", "Zr", "C", "C", "C", "C", "C", "C", "C", "C", "Si", "Si", "Si", "Si", "Si", "Si", "Si", "Si", "C", "C", "C", "C", "C", "C", "C", "C", "Si", "Si", "Si", "Si", "Si", "Si", "Si", "Si", "C", "C", "C", "C", "C", "C", "C", "C", "Si", "Si", "Si", "Si", "Si", "Si", "Si", "Si", "C", "C", "C", "C", "C", "C", "C", "C", "Si", "Si", "Si", "Si", "Si", "Si", "Si", "Si", "C", "C", "C", "C", "C", "C", "C", "C", "Si", "Si", "Si", "Si", "Si", "Si", "Si", "Si", "C", "C", "C", "C", "C", "C", "C", "C", "Si", "Si", "Si", "Si", "Si", "Si", "Si", "Si", "C", "C", "C", "C", "C", "C", "C", "C", "Si", "Si", "Si", "Si", "Si", "Si", "Si", "Si", "C", "C", "C", "C", "C", "C", "C", "C", "Si", "Si", "Si", "Si", "Si", "Si", "Si", "Si", "C", "C", "C", "C", "C", "C", "C", "C", "Si", "Si", "Si", "Si", "Si", "Si", "Si", "Si", "Au", "Zr", "Zr", "Zr", "Zr", "Zr", "Zr", "Au", "Au", "Zr", "Zr", "Zr", "Zr", "Au", "Zr", "Zr", "Au", "Zr", "Zr", "Zr", "Zr", "Au", "Zr", "Zr", "Au", "Zr"], "cartesian_positions_angstrom": [[-6.353, 0.768, -15.24], [-6.625, 3.426, -15.141], [-0.117, 1.886, -14.898], [-9.499, 1.73, -14.939], [-3.263, 1.88, -14.86], [-10.752, 4.461, -14.617], [-4.15, 4.484, -14.296], [-7.77, 2.503, -12.878], [-1.504, 2.735, -12.269], [-9.094, 5.205, -12.182], [-10.758, 2.628, -12.178], [-0.001, 0.083, -12.198], [-4.776, 2.663, -12.167], [-6.209, 5.222, -12.094], [-3.124, 0.03, -12.018], [-10.749, 0.888, -10.439], [-12.298, 3.57, -10.441], [-3.083, 3.561, -10.421], [-1.54, 0.918, -10.422], [-9.266, 3.557, -10.367], [-7.7, 0.818, -10.358], [-4.643, 0.898, -10.382], [-6.131, 3.551, -10.337], [-9.198, 1.774, -9.781], [-12.301, 1.794, -9.79], [-1.526, 4.448, -9.783], [-6.202, 1.77, -9.754], [-10.765, 4.451, -9.747], [-3.089, 1.808, -9.763], [-7.705, 4.378, -9.726], [-4.63, 4.439, -9.724], [-9.233, 1.771, -7.876], [-12.305, 1.783, -7.893], [-1.538, 4.448, -7.889], [-3.078, 1.781, -7.877], [-10.783, 4.451, -7.862], [-6.161, 1.77, -7.86], [-7.696, 4.424, -7.84], [-4.604, 4.448, -7.847], [-10.766, 2.667, -7.249], [-9.233, 5.328, -7.237], [-12.31, 0.009, -7.244], [-1.536, 2.67, -7.252], [-6.158, 5.326, -7.23], [-3.072, 0.006, -7.238], [-7.698, 2.653, -7.224], [-4.621, 2.663, -7.237], [-9.232, -0.0, -5.342], [-10.77, 2.665, -5.35], [-6.154, 5.327, -5.338], [-7.694, 2.658, -5.334], [-3.073, 5.332, -5.345], [-4.616, 2.664, -5.344], [-0.004, 0.005, -5.348], [-1.538, 2.668, -5.354], [-10.77, 4.442, -4.722], [-0.0, 1.78, -4.722], [-7.694, 4.438, -4.718], [-9.233, 1.774, -4.717], [-4.614, 4.441, -4.72], [-6.154, 1.774, -4.716], [-1.538, 4.444, -4.72], [-3.076, 1.779, -4.721], [-10.768, 4.441, -2.831], [0.0, 1.776, -2.831], [-7.692, 4.441, -2.831], [-9.23, 1.776, -2.831], [-4.615, 4.441, -2.831], [-6.153, 1.776, -2.831], [-1.538, 4.441, -2.831], [-3.077, 1.776, -2.831], [0.0, 3.553, -2.204], [-1.538, 0.888, -2.204], [-9.23, 3.553, -2.204], [-10.768, 0.888, -2.204], [-6.153, 3.553, -2.204], [-7.692, 0.888, -2.204], [-3.077, 3.553, -2.204], [-4.615, 0.888, -2.204], [0.0, 3.553, -0.317], [-1.538, 0.888, -0.317], [-9.23, 3.553, -0.317], [-10.768, 0.888, -0.317], [-6.153, 3.553, -0.317], [-7.692, 0.888, -0.317], [-3.077, 3.553, -0.317], [-4.615, 0.888, -0.317], [-9.23, 0.0, 0.314], [-10.768, 2.664, 0.314], [-6.153, 5.329, 0.314], [-7.692, 2.664, 0.314], [-3.077, 5.329, 0.314], [-4.615, 2.664, 0.314], [0.0, 0.0, 0.314], [-1.538, 2.664, 0.314], [-9.23, 0.0, 2.206], [-10.768, 2.664, 2.206], [-6.153, 5.329, 2.206], [-7.692, 2.664, 2.206], [-3.077, 5.329, 2.206], [-4.615, 2.664, 2.206], [0.0, 0.0, 2.206], [-1.538, 2.664, 2.206], [0.0, 3.553, 2.831], [-1.538, 0.888, 2.831], [-9.23, 3.553, 2.831], [-10.768, 0.888, 2.831], [-6.153, 3.553, 2.831], [-7.692, 0.888, 2.831], [-3.077, 3.553, 2.831], [-4.615, 0.888, 2.831], [0.002, 3.555, 4.719], [-1.539, 0.888, 4.724], [-9.228, 3.55, 4.714], [-10.77, 0.888, 4.711], [-6.15, 3.556, 4.719], [-7.687, 0.891, 4.712], [-3.073, 3.551, 4.722], [-4.607, 0.888, 4.722], [-10.761, 4.443, 5.343], [-0.0, 1.778, 5.344], [-7.695, 4.446, 5.339], [-9.231, 1.769, 5.337], [-4.608, 4.439, 5.35], [-6.145, 1.779, 5.34], [-1.536, 4.439, 5.354], [-3.072, 1.779, 5.361], [-6.144, 1.778, 7.223], [-9.232, 1.762, 7.218], [-7.7, 4.448, 7.222], [-12.304, 1.779, 7.227], [-10.755, 4.443, 7.227], [-1.532, 4.439, 7.25], [-4.608, 4.439, 7.244], [-3.071, 1.783, 7.268], [-7.7, 2.663, 7.82], [-6.159, 5.326, 7.838], [-12.287, 5.331, 7.859], [-10.76, 2.666, 7.841], [-3.07, 5.33, 7.878], [-4.621, 2.668, 7.894], [-9.232, 5.329, 7.9], [-1.515, 2.664, 7.9], [-7.711, 2.659, 9.671], [-12.274, 5.323, 9.728], [-6.168, 5.32, 9.713], [-10.753, 2.661, 9.707], [-3.073, 5.343, 9.784], [-4.643, 2.679, 9.812], [-1.493, 2.664, 9.813], [-9.235, 5.322, 9.84], [-6.224, 1.739, 10.363], [-7.661, 4.407, 10.397], [-3.068, 1.798, 10.393], [-1.495, 4.483, 10.388], [-9.244, 1.821, 10.418], [-4.644, 4.497, 10.423], [-12.207, 1.73, 10.434], [-10.801, 4.388, 10.464], [-7.627, 2.679, 12.468], [-4.706, 2.644, 12.423], [-1.439, 2.727, 12.415], [-3.007, 5.328, 12.559], [-9.177, 5.321, 12.566], [-6.24, 0.055, 12.863], [-10.871, 2.699, 13.004], [-12.212, 5.374, 13.082], [-3.245, 2.649, 14.606], [-8.687, 2.706, 14.94], [-0.944, 4.04, 15.456], [-0.9, 1.345, 15.436], [-4.14, -0.02, 15.318], [-7.369, -0.009, 15.532], [-10.266, 0.016, 15.409], [-6.032, 2.623, 15.779], [-10.923, 2.677, 16.778], [-3.556, 2.659, 17.338], [-8.567, 3.986, 18.001], [-8.517, 1.324, 18.005], [-11.564, 0.013, 18.054], [-2.309, 0.013, 17.92], [-5.468, -0.002, 17.841], [-0.999, 2.653, 18.472], [-6.008, 2.676, 18.877], [-10.902, 2.654, 20.256]]}}, {"contact_face": "(111)", "contact_strains_percent": [4.5, 4.5], "area_angstrom2": 57.4, "formula": "C63Au9Si63Zr30", "electron_barrier_eV": 0.78, "hole_barrier_eV": 2.13, "interface_energy_J_per_m2": 1.11, "rough_electron_barrier_at_the_opposite_face_eV": 0.83, "k_mesh": [4, 4, 1], "largest_force_eV_per_angstrom": 0.132, "relaxation_settled": true, "thickest_mixed_layer_angstrom": 0.0, "contact_atoms": 39, "contact_atoms_over_3.6_angstrom_from_the_semiconductors": 25, "structure_from_the_learned_potential": {"lattice_angstrom": [[-1.538, 7.993, 0.0], [-6.153, -5.329, 0.0], [0.004, -1.77, 37.189]], "species": ["Zr", "Zr", "Zr", "Au", "Au", "Zr", "Zr", "Zr", "Zr", "Zr", "Zr", "C", "C", "C", "C", "C", "C", "C", "Si", "Si", "Si", "Si", "Si", "Si", "Si", "C", "C", "C", "C", "C", "C", "C", "Si", "Si", "Si", "Si", "Si", "Si", "Si", "C", "C", "C", "C", "C", "C", "C", "Si", "Si", "Si", "Si", "Si", "Si", "Si", "C", "C", "C", "C", "C", "C", "C", "Si", "Si", "Si", "Si", "Si", "Si", "Si", "C", "C", "C", "C", "C", "C", "C", "Si", "Si", "Si", "Si", "Si", "Si", "Si", "C", "C", "C", "C", "C", "C", "C", "Si", "Si", "Si", "Si", "Si", "Si", "Si", "C", "C", "C", "C", "C", "C", "C", "Si", "Si", "Si", "Si", "Si", "Si", "Si", "C", "C", "C", "C", "C", "C", "C", "Si", "Si", "Si", "Si", "Si", "Si", "Si", "C", "C", "C", "C", "C", "C", "C", "Si", "Si", "Si", "Si", "Si", "Si", "Si", "Zr", "Zr", "Zr", "Zr", "Zr", "Zr", "Au", "Au", "Zr", "Zr", "Zr", "Au", "Zr", "Zr", "Zr", "Au", "Zr", "Zr", "Zr", "Au", "Zr", "Zr", "Zr", "Au", "Zr", "Zr", "Zr", "Au"], "cartesian_positions_angstrom": [[-5.794, 1.75, -14.751], [-6.32, -3.246, -14.746], [-1.737, -1.21, -14.744], [-3.093, 3.542, -14.157], [-7.69, 2.659, -12.823], [-3.139, 0.089, -12.341], [-4.498, -2.657, -12.336], [-6.197, -0.11, -12.335], [-1.513, 2.579, -12.02], [-4.701, 2.681, -12.017], [-3.014, 5.386, -12.018], [-4.647, 0.875, -10.433], [-3.071, -1.746, -10.434], [-6.129, -1.799, -10.432], [-3.078, 3.551, -10.371], [-1.573, 0.906, -10.365], [-6.122, 3.57, -10.364], [-1.539, 6.178, -10.364], [-4.615, -0.89, -9.794], [-6.127, -3.588, -9.766], [-1.524, -0.849, -9.765], [-6.197, 1.767, -9.764], [-4.617, 4.47, -9.723], [-3.104, 1.76, -9.723], [-1.512, 4.424, -9.722], [-4.616, -0.889, -7.894], [-6.157, -3.554, -7.877], [-1.538, -0.891, -7.876], [-6.154, 1.778, -7.876], [-4.606, 4.454, -7.851], [-1.531, 4.424, -7.851], [-3.095, 1.776, -7.851], [-6.147, -0.001, -7.236], [-6.154, -5.33, -7.236], [-3.081, -0.007, -7.236], [-4.619, -2.659, -7.236], [-3.068, 5.332, -7.226], [-1.54, 2.653, -7.226], [-4.624, 2.669, -7.226], [-4.619, -2.663, -5.349], [-6.152, 0.001, -5.349], [-3.078, -0.004, -5.349], [-4.619, 2.667, -5.344], [-0.001, -0.0, -5.349], [-1.541, 2.66, -5.344], [-3.074, 5.329, -5.344], [-6.154, -3.554, -4.716], [-1.536, 4.439, -4.717], [-4.616, -0.888, -4.716], [-6.154, 1.777, -4.716], [-1.538, -0.888, -4.716], [-3.08, 1.774, -4.717], [-4.616, 4.444, -4.717], [-6.153, -3.553, -2.831], [-1.538, 4.441, -2.831], [-4.615, -0.888, -2.831], [-6.153, 1.776, -2.831], [-1.538, -0.888, -2.831], [-3.077, 1.776, -2.831], [-4.615, 4.441, -2.831], [-1.538, 0.888, -2.204], [-3.077, 3.553, -2.204], [-6.153, -1.776, -2.204], [-1.538, 6.217, -2.204], [-3.077, -1.776, -2.204], [-4.615, 0.888, -2.204], [-6.153, 3.553, -2.204], [-1.538, 0.888, -0.317], [-3.077, 3.553, -0.317], [-6.153, -1.776, -0.317], [-1.538, 6.217, -0.317], [-3.077, -1.776, -0.317], [-4.615, 0.888, -0.317], [-6.153, 3.553, -0.317], [-4.615, -2.664, 0.314], [-6.153, 0.0, 0.314], [-3.077, 0.0, 0.314], [-4.615, 2.664, 0.314], [0.0, 0.0, 0.314], [-1.538, 2.664, 0.314], [-3.077, 5.329, 0.314], [-4.615, -2.664, 2.206], [-6.153, 0.0, 2.206], [-3.077, 0.0, 2.206], [-4.615, 2.664, 2.206], [0.0, 0.0, 2.206], [-1.538, 2.664, 2.206], [-3.077, 5.329, 2.206], [-1.538, 0.888, 2.831], [-3.077, 3.553, 2.831], [-6.153, -1.776, 2.831], [-1.538, 6.217, 2.831], [-3.077, -1.776, 2.831], [-4.615, 0.888, 2.831], [-6.153, 3.553, 2.831], [-1.543, 0.888, 4.725], [-3.074, 3.549, 4.725], [-6.153, -1.774, 4.722], [-1.539, 6.218, 4.728], [-3.077, -1.776, 4.722], [-4.614, 0.894, 4.725], [-6.154, 3.555, 4.723], [-6.159, -3.552, 5.34], [-1.538, 4.439, 5.346], [-4.614, -0.882, 5.34], [-6.153, 1.781, 5.344], [-1.542, -0.888, 5.345], [-3.077, 1.776, 5.358], [-4.611, 4.438, 5.34], [-6.158, -3.556, 7.232], [-4.609, 4.439, 7.232], [-4.616, -0.88, 7.231], [-6.151, 1.782, 7.243], [-1.542, -0.89, 7.245], [-1.534, 4.438, 7.245], [-3.076, 1.777, 7.274], [-4.615, -2.663, 7.824], [-3.073, 5.327, 7.856], [-6.152, 0.006, 7.854], [-1.541, 7.993, 7.853], [-4.621, 2.676, 7.882], [-3.081, -0.01, 7.882], [-1.526, 2.666, 7.882], [-4.618, -2.662, 9.691], [-6.164, 0.009, 9.758], [-3.067, 5.332, 9.764], [-1.542, 7.982, 9.758], [-3.089, -0.025, 9.804], [-1.512, 2.669, 9.803], [-4.635, 2.687, 9.803], [-3.077, 1.778, 10.353], [-4.672, -0.928, 10.387], [-6.091, -3.58, 10.384], [-4.627, 4.509, 10.383], [-1.53, 4.471, 10.396], [-1.516, -0.906, 10.395], [-6.184, 1.766, 10.395], [-3.134, -0.061, 12.408], [-4.64, 2.751, 12.406], [-1.446, 2.646, 12.408], [-0.128, -0.003, 12.718], [-3.012, 5.218, 12.706], [-6.088, 0.117, 12.727], [-4.61, -2.664, 13.068], [-3.078, 1.782, 14.514], [-2.924, -1.516, 15.107], [-5.992, 3.284, 15.106], [-6.463, -1.782, 15.106], [-1.534, 6.217, 15.522], [-1.148, 1.118, 16.451], [-4.604, 0.433, 16.448], [-3.47, 3.764, 16.461], [-4.617, -2.668, 17.293], [-1.887, -1.117, 18.001], [-6.178, 2.185, 17.999], [-1.164, 4.251, 18.002], [-3.072, 1.773, 18.771], [-4.267, 4.663, 19.544], [-6.136, -3.971, 19.539], [-4.975, -0.702, 19.539], [-1.542, 6.213, 20.268], [-4.998, 2.404, 21.068], [-1.567, 3.112, 21.075], [-2.662, -0.211, 21.078], [-4.616, -2.668, 22.013]]}, "structure_relaxed_in_r2scan": {"lattice_angstrom": [[-1.538, 7.993, 0.0], [-6.153, -5.329, 0.0], [-0.021, -1.778, 37.262]], "species": ["Zr", "Zr", "Zr", "Au", "Au", "Zr", "Zr", "Zr", "Zr", "Zr", "Zr", "C", "C", "C", "C", "C", "C", "C", "Si", "Si", "Si", "Si", "Si", "Si", "Si", "C", "C", "C", "C", "C", "C", "C", "Si", "Si", "Si", "Si", "Si", "Si", "Si", "C", "C", "C", "C", "C", "C", "C", "Si", "Si", "Si", "Si", "Si", "Si", "Si", "C", "C", "C", "C", "C", "C", "C", "Si", "Si", "Si", "Si", "Si", "Si", "Si", "C", "C", "C", "C", "C", "C", "C", "Si", "Si", "Si", "Si", "Si", "Si", "Si", "C", "C", "C", "C", "C", "C", "C", "Si", "Si", "Si", "Si", "Si", "Si", "Si", "C", "C", "C", "C", "C", "C", "C", "Si", "Si", "Si", "Si", "Si", "Si", "Si", "C", "C", "C", "C", "C", "C", "C", "Si", "Si", "Si", "Si", "Si", "Si", "Si", "C", "C", "C", "C", "C", "C", "C", "Si", "Si", "Si", "Si", "Si", "Si", "Si", "Zr", "Zr", "Zr", "Zr", "Zr", "Zr", "Au", "Au", "Zr", "Zr", "Zr", "Au", "Zr", "Zr", "Zr", "Au", "Zr", "Zr", "Zr", "Au", "Zr", "Zr", "Zr", "Au", "Zr", "Zr", "Zr", "Au"], "cartesian_positions_angstrom": [[-5.686, 1.711, -14.759], [-6.261, -3.132, -14.765], [-1.829, -1.24, -14.741], [-3.079, 3.576, -14.174], [-7.696, 2.668, -12.96], [-3.157, 0.088, -12.3], [-4.49, -2.653, -12.306], [-6.21, -0.114, -12.316], [-1.535, 2.571, -12.065], [-4.691, 2.713, -12.048], [-2.991, 5.378, -12.046], [-4.638, 0.882, -10.44], [-3.072, -1.752, -10.438], [-6.139, -1.795, -10.441], [-3.076, 3.551, -10.387], [-1.577, 0.904, -10.367], [-6.12, 3.579, -10.364], [-1.529, 6.175, -10.364], [-4.617, -0.888, -9.797], [-6.136, -3.59, -9.777], [-1.514, -0.853, -9.777], [-6.193, 1.78, -9.774], [-4.618, 4.469, -9.728], [-3.097, 1.761, -9.729], [-1.512, 4.426, -9.728], [-4.616, -0.889, -7.892], [-6.155, -3.551, -7.878], [-1.538, -0.891, -7.878], [-6.15, 1.777, -7.877], [-4.603, 4.454, -7.85], [-1.532, 4.423, -7.85], [-3.094, 1.778, -7.85], [-6.146, -0.001, -7.242], [-6.153, -5.329, -7.246], [-3.08, -0.007, -7.243], [-4.618, -2.659, -7.243], [-3.067, 5.333, -7.231], [-1.539, 2.654, -7.231], [-4.622, 2.67, -7.231], [-4.616, -2.663, -5.347], [-6.15, 0.0, -5.347], [-3.077, -0.003, -5.347], [-4.618, 2.668, -5.34], [0.0, -0.0, -5.349], [-1.539, 2.659, -5.34], [-3.072, 5.33, -5.34], [-6.153, -3.554, -4.718], [-1.536, 4.439, -4.718], [-4.615, -0.888, -4.719], [-6.154, 1.776, -4.718], [-1.537, -0.888, -4.718], [-3.079, 1.775, -4.718], [-4.615, 4.444, -4.718], [-6.153, -3.553, -2.831], [-1.538, 4.441, -2.831], [-4.615, -0.888, -2.831], [-6.153, 1.776, -2.831], [-1.538, -0.888, -2.831], [-3.077, 1.776, -2.831], [-4.615, 4.441, -2.831], [-1.538, 0.888, -2.204], [-3.077, 3.553, -2.204], [-6.153, -1.776, -2.204], [-1.538, 6.217, -2.204], [-3.077, -1.776, -2.204], [-4.615, 0.888, -2.204], [-6.153, 3.553, -2.204], [-1.538, 0.888, -0.317], [-3.077, 3.553, -0.317], [-6.153, -1.776, -0.317], [-1.538, 6.217, -0.317], [-3.077, -1.776, -0.317], [-4.615, 0.888, -0.317], [-6.153, 3.553, -0.317], [-4.615, -2.664, 0.314], [-6.153, 0.0, 0.314], [-3.077, 0.0, 0.314], [-4.615, 2.664, 0.314], [0.0, 0.0, 0.314], [-1.538, 2.664, 0.314], [-3.077, 5.329, 0.314], [-4.615, -2.664, 2.206], [-6.153, 0.0, 2.206], [-3.077, 0.0, 2.206], [-4.615, 2.664, 2.206], [0.0, 0.0, 2.206], [-1.538, 2.664, 2.206], [-3.077, 5.329, 2.206], [-1.538, 0.888, 2.831], [-3.077, 3.553, 2.831], [-6.153, -1.776, 2.831], [-1.538, 6.217, 2.831], [-3.077, -1.776, 2.831], [-4.615, 0.888, 2.831], [-6.153, 3.553, 2.831], [-1.541, 0.891, 4.723], [-3.078, 3.547, 4.723], [-6.15, -1.776, 4.718], [-1.538, 6.216, 4.722], [-3.076, -1.78, 4.718], [-4.61, 0.888, 4.723], [-6.156, 3.553, 4.717], [-6.156, -3.551, 5.346], [-1.538, 4.434, 5.341], [-4.61, -0.888, 5.344], [-6.148, 1.778, 5.34], [-1.543, -0.886, 5.342], [-3.076, 1.775, 5.367], [-4.616, 4.435, 5.345], [-6.156, -3.554, 7.235], [-4.614, 4.436, 7.234], [-4.611, -0.888, 7.233], [-6.145, 1.781, 7.224], [-1.548, -0.886, 7.227], [-1.537, 4.429, 7.225], [-3.076, 1.774, 7.291], [-4.614, -2.666, 7.858], [-3.07, 5.33, 7.838], [-6.158, 0.001, 7.834], [-1.538, 7.984, 7.838], [-4.627, 2.675, 7.9], [-3.082, -0.018, 7.903], [-1.521, 2.667, 7.902], [-4.615, -2.668, 9.734], [-6.182, -0.001, 9.702], [-3.06, 5.35, 9.71], [-1.523, 7.962, 9.709], [-3.092, -0.036, 9.834], [-1.499, 2.666, 9.83], [-4.636, 2.692, 9.825], [-3.078, 1.779, 10.367], [-4.73, -0.92, 10.422], [-6.074, -3.639, 10.423], [-4.585, 4.544, 10.42], [-1.549, 4.507, 10.42], [-1.47, -0.912, 10.42], [-6.202, 1.724, 10.42], [-3.12, -0.064, 12.376], [-4.661, 2.741, 12.389], [-1.457, 2.666, 12.391], [-0.219, 0.006, 12.954], [-2.968, 5.146, 12.938], [-6.03, 0.19, 12.972], [-4.618, -2.646, 13.124], [-3.089, 1.777, 14.492], [-2.912, -1.451, 15.135], [-5.955, 3.263, 15.154], [-6.523, -1.792, 15.168], [-1.557, 6.224, 15.668], [-1.159, 1.146, 16.521], [-4.568, 0.448, 16.552], [-3.481, 3.777, 16.519], [-4.619, -2.64, 17.337], [-1.922, -1.098, 18.066], [-6.208, 2.204, 18.031], [-1.168, 4.245, 18.09], [-3.076, 1.788, 18.821], [-4.261, 4.679, 19.602], [-6.118, -3.955, 19.623], [-4.998, -0.69, 19.602], [-1.546, 6.217, 20.317], [-5.005, 2.379, 21.066], [-1.619, 3.171, 21.101], [-2.622, -0.198, 21.106], [-4.626, -2.653, 22.068]]}}], "notes_on_the_results": {"notes": ["the search could add or remove atoms at the chemical potentials given, as if from a reservoir, and the interface energy includes what that gained; had the two crystals been their only source, with pure elements left over, the same cells would give 1.13 J/m², or less if those elements reacted in turn"]}, "run_times": ["structure search with the learned potential PET-MAD, 2 runs (165 to 185 atoms): 787 to 914 s each on 16 vCPUs (AMD EPYC).", "r²SCAN relaxation in our DFT code, 2 runs (165 to 185 atoms): 253 to 304 s each on 16 vCPUs (AMD EPYC).", "r²SCAN single point in our DFT code (185 atoms): 850 s on 16 vCPUs (Intel Xeon).", "r²SCAN single point in our DFT code (165 atoms): 239 s on 16 vCPUs (Intel Xeon)."]}